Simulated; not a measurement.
{"formula": "C42H22N8O2", "space_group": "C2", "property": "band gap", "method": {"name": "HSE06, without phonons or spin–orbit coupling, but for the values that name the coupling", "program": "dft", "known_error": ""}, "values": {"band_gap_eV": 1.41, "gap_type": "direct", "valence_top_at": "Γ", "conduction_bottom_at": "Γ", "least_direct_gap_eV": 1.41, "band_gap_with_spin_orbit_eV": 1.41}, "structure": {"cell": {"a": 26.349, "b": 7.075, "c": 8.709, "beta": 100.78}, "sites": [["C", "4c", 0.0284, 0, 0.0069], ["C", "4c", 0.0425, 0.8363, 0.2647], ["C", "4c", 0.0504, 0.0861, 0.8916], ["C", "4c", 0.0615, 0.9197, 0.1386], ["C", "4c", 0.0754, 0.7771, 0.3968], ["C", "4c", 0.0866, 0.2912, 0.4267], ["C", "4c", 0.0905, 0.4165, 0.169], ["C", "4c", 0.0947, 0.5501, 0.9146], ["C", "4c", 0.1043, 0.0785, 0.896], ["C", "4c", 0.1154, 0.345, 0.3118], ["C", "4c", 0.1163, 0.9259, 0.149], ["C", "4c", 0.1198, 0.4805, 0.0623], ["C", "4c", 0.1298, 0.7915, 0.4113], ["C", "4c", 0.1365, 0.0005, 0.022], ["C", "4c", 0.1492, 0.8611, 0.2865], ["C", "4c", 0.164, 0.7313, 0.5602], ["C", "4c", 0.1698, 0.3329, 0.3481], ["C", "4c", 0.1743, 0.4726, 0.0997], ["C", "4c", 0.1942, 0.2577, 0.4948], ["C", "4c", 0.1991, 0.3967, 0.2414], ["C", "4c", 0.2043, 0.5437, 0.993], ["H", "4c", 0.0013, 0.8213, 0.2571], ["H", "4c", 0.0365, 0.2145, 0.6925], ["H", "4c", 0.0487, 0.4215, 0.1426], ["H", "4c", 0.0598, 0.7177, 0.4933], ["H", "4c", 0.1199, 0.1406, 0.8007], ["H", "4c", 0.1495, 0.604, 0.6084], ["H", "4c", 0.1654, 0.8401, 0.6504], ["H", "4c", 0.178, 1.0003, 0.0277], ["H", "4c", 0.1908, 0.8686, 0.2921], ["H", "4c", 0.2034, 0.7049, 0.5436], ["H", "4c", 0.2407, 0.3897, 0.268], ["O", "4c", 0.0188, 0.182, 0.7786], ["N", "4c", 0.0652, 0.2538, 0.5265], ["N", "4c", 0.0742, 0.6019, 0.7928], ["N", "4c", 0.2132, 0.1978, 0.6155], ["N", "4c", 0.2286, 0.6043, 0.9069]], "relaxed_in": "r²SCAN+rVV10", "starting_structure": "a measured one from the Crystallography Open Database"}, "ground_state": {"method": "r²SCAN+rVV10", "program": "dft", "energy_above_hull_meV_per_atom": 305, "band_gap_eV": 0.8, "magnetic_order": "none"}, "notes_on_the_results": {"notes": ["Spin–orbit coupling doesn't change the gap in r²SCAN on this structure, and so is taken not to change HSE06's."]}, "run_times": {"this_property": ["HSE06 single point with band energies (74 atoms, 15 k-points, bands at 5 k-points): 72 s on 32 vCPUs (Intel Xeon).", "r²SCAN single point, 2 runs (74 atoms): 21 s (15 k-points) and 80 s (64 k-points) on 16 vCPUs (Intel Xeon).", "r²SCAN single point with band energies, 2 runs (74 atoms, 36 k-points): 50 s (bands at 13 k-points) and 1.9 min (bands at 62 k-points) on 16 vCPUs (Intel Xeon).", "r²SCAN+SOC single point with band energies (74 atoms, 25 k-points, with a search for the band edges over many further k-points): 2.2 min on 16 vCPUs (AMD EPYC).", "Together these used 2.4 vCPU-hours.", "Of these, the runs added for a study of the band edges with spin–orbit coupling (methods run: r²SCAN, r²SCAN+SOC) used 1.8 vCPU-hours.", "A calculation may also rest on runs that weren't added for it."]}}